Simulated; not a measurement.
{"formula": "CrRh2Pt3", "space_group": "Fddd", "property": "magnetic ground state among collinear orders", "method": {"name": "r²SCAN", "program": "dft", "known_error": "On metals of V to Ni other than oxides and halides in our tests, it told rightly whether a magnet has a net moment or is an antiferromagnet in 82 of 96, made strong magnets' net moments 14% too large on average, and gave moments to 13 of 22 that have no magnetic order. Its competing phases and elements may have used any of our builds. Put on one zero, their energies agreed within 0.13 meV per atom in nine of ten, but about one magnetic run in fifty ended in another state."}, "notes": ["The moments are spins alone, and a site's is that within a sphere whose radius is about 0.4 of its atom's shortest bond.", "A label such as Pt2 counts that element's sites, in the structure's order.", "The values with spin–orbit coupling rest on a further run, with no atom moved and the spins started along c. All the others leave it out.", "r²SCAN puts the magnetic metals Cr, Fe and Co too low in energy beside many of their compounds, so one that has been made can seem unstable, most of all where that element is among its competing phases.", "Plain r²SCAN's moments in the antiferromagnetic metals that we tested were about right where the measured ones are large, but 1 to 2 μB too high where those are about 2 μB or less. Plain r²SCAN also gives moments, small or large, to many metals that have no magnetic order."], "caution": "Some of these results are doubtful; see the notes after them.", "values": {"magnetic_order": "antiferromagnetic", "kind_of_order_is_decided_in_this_method": true, "net_moment_μB_per_formula_unit": 0.0, "site_moments_μB": {"Cr": [2.96, -2.96], "Rh": [0.09, -0.09], "Pt2": [0.06, -0.06]}, "with_spin_orbit": {"sizes_of_spin_moments_μB": {"Cr": 2.96}}, "without_it_on_the_same_k_points": {"sizes_of_spin_moments_μB": {"Cr": 2.96}}, "list_of_orders": [{"order": "the ground state's order (spins opposed in all of the Cr–Cr pairs at 4.74 Å and half at 4.75 Å)", "energy_meV_per_magnetic_atom": -31}, {"order": "parallel spins on Cr with Rh opposed", "energy_meV_per_magnetic_atom": 0}, {"order": "spins opposed in none of the Cr–Cr pairs at 4.74 Å and half at 4.75 Å", "energy_meV_per_magnetic_atom": 31}, {"order": "spins opposed in half of the Cr–Cr pairs at 4.74 Å and 1/4 at 4.75 Å", "energy_meV_per_magnetic_atom": 37}]}, "structure": {"origin_choice": 2, "cell": {"a": 5.444, "b": 7.751, "c": 16.446}, "sites": [["Cr", "8a", 0.125, 0.125, 0.125], ["Rh", "16g", 0.125, 0.125, 0.4598], ["Pt", "8b", 0.125, 0.125, 0.625], ["Pt", "16g", 0.125, 0.125, 0.2936]], "relaxed_in": "r²SCAN", "starting_structure": "a calculated one from the Alexandria database"}, "ground_state": {"method": "r²SCAN", "program": "dft", "energy_above_hull_meV_per_atom": 34}, "notes_on_the_results": {"notes": ["By their coarse meshes of k-points, the list's energies can be several meV off.", "Spins are opposed in 3/4 of the Cr–Cr pairs at 4.74 Å and in none at 5.44 Å. The spins form alternating (101) layers, 2.6 Å apart.", "This is the lowest state found from seven collinear starts. The list's distances and energies, per Cr, are from rougher runs with fewer k-points, on the structure relaxed from parallel spins. With the two compared states relaxed and with the full k-points, this state lies 31 meV per Cr below the state whose large Cr spins are parallel. The list leaves out further states, from +41 up.", "In its magnetic order, a distortion shifts atoms by up to 0.02 Å, which is averaged out in the structure that is given."]}}